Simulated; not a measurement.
{"film": "amorphous As₂Se₃", "guest": "Ru", "charge": "0", "method": "Plane-wave PAW DFT in our DFT code, at Γ, in fixed periodic cells with one added atom of the guest. Many starts were proposed by a learned potential, and r²SCAN found every structure here, with a cutoff of 330 eV, coarse grids and a held total spin. Energies are single points at those structures, with a free spin and the program's search for lower electronic states, in r²SCAN, r²SCAN+rVV10 and PBEsol at 570 eV, and in HSE06 and DD-PBE0 at 510 eV. (The cutoffs are smooth, and the program's warnings quote their upper ends, 10% higher.) Another method may prefer another site, spin or path than r²SCAN's. DD-PBE0 is PBE0 with 1/ε∞ of exact exchange, here 0.13. A full shell with a wide gap was tested for a magnetic state only in r²SCAN. There is no spin–orbit coupling, and no thermal or zero-point term. A cell's highest filled and lowest empty Kohn–Sham levels are given where they lie at the guest, shifted for its images, which can put them outside the gap.", "cells": "The film is modelled by 6 periodic cells, with no surface, which were chosen from 10 for a low energy and a wide gap. First a learned NEP potential quenched them from the melt at a median rate of about 0.5 K/ps under 0.3 GPa, and the learned PET-MAD-S 1.6 annealed those. r²SCAN, in an earlier build of our DFT code, then aged each by keeping whichever of over 100 local disturbances lowered it, and r²SCAN+rVV10 relaxed it to zero stress. This record uses 2 of them.", "check_against_measurements": "This film and charge haven't been checked. In the method's main check, which it missed, singly charged ions' barriers in SiO₂ and As₂Se₃ were about a quarter too low. Six looser comparisons were from 56% too low to 31% too high, and four disputed or doubtful measurements were missed by factors of 2 to 9.", "known_errors": "Cells' barriers scatter by a median 21% of their mean. A missed chain leaves a barrier too high, and a missed site too low. Searched twice as hard from another seed, 11 barriers under 2.8 eV moved by a mean of 7% (37% at worst). Higher ones are usually too high: 11 moved by a mean of 12% (39% at worst), mostly downwards. The RPA, at r²SCAN's structures, differed from 113 full shells' barriers by a mean of 4%, and VASP's r²SCAN from 14 barriers by 1%. In cells four times as large, 9 barriers at charge +1 moved by a mean of 1.4%, and 3 other saddles weren't found again. Real films have rarer and deeper traps, and other defects, than a few small cells do.", "film_alone": {"atoms_in_a_cell": {"As": 42, "Se": 63}, "density_g_per_cm3": 4.47, "r²SCAN_permittivity_at_Γ_as_a_median_of_three_cells": {"static": 10.57, "optical": 7.47}, "gap_at_Γ_eV": {"r²SCAN": 1.52, "r²SCAN+rVV10": 1.5, "PBEsol": 1.23, "HSE06": 2.0, "DD-PBE0": 2.0}, "flaws_summed_over_these_cells": {"As with 4 bonds": 1, "Se with 3 bonds": 2, "Se with 1 bonds": 1}}, "definitions": "A cell's barrier is the highest top on the lowest chain of hops found that takes the guest from its lowest site to a site at least 10 Å away, and counts from the lowest site. The search, in r²SCAN, pulled the guest from the low sites in many directions, ran elastic bands between some of them, converged the saddles that mattered, and relaxed to both sides of each. The other methods were run only at the first site and r²SCAN's one or two highest tops, so they can miss their own highest. It's that atom's own barrier, with no field and no other defect. The charge is the whole cell's, and the barrier has no correction for its images. The film's strain energy is that of its atoms as they stand, with the guest taken away, over the untouched film. Its lasting change compares the last site with the first, each emptied and relaxed. Two of the film's atoms count as bonded up to 0.33 Å over their covalent radii's sum, unless both are Si, Ge, B or P and they share two or more N, O or C neighbours. A bond is listed as broken or made only if their distance also changes by over 0.5 Å, and a metal's contacts with metals, Si or Ge aren't listed.", "this_charge's_mean_energy_over_the_stablest_at_mid-gap_eV": {"r²SCAN": 0.0, "HSE06": 0.0}, "mean_barrier_eV": {"r²SCAN": 2.57, "r²SCAN+rVV10": 2.59, "PBEsol": 2.57, "HSE06": 2.74, "DD-PBE0": 2.59}, "methods_spread_percent_of_r²SCAN's": 7, "methods_agree_on_the_cells'_order": true, "rates": {"about": "log₁₀ of the rate a second of such a move, from each method's mean barrier, with an assumed prefactor of 10¹³ a second, no field, and the film and the charge unchanged. An error of 0.2 eV is 1.5 powers of ten at 400 °C.", "100 °C": {"r²SCAN": -21.7, "r²SCAN+rVV10": -22.0, "PBEsol": -21.7, "HSE06": -24.0, "DD-PBE0": -22.0, "r²SCAN's_slowest_and_fastest_cells": [-22.1, -21.3]}, "400 °C": {"r²SCAN": -6.2, "r²SCAN+rVV10": -6.4, "PBEsol": -6.2, "HSE06": -7.5, "DD-PBE0": -6.4, "r²SCAN's_slowest_and_fastest_cells": [-6.5, -6.0]}}, "by_cell": {"cell 1": {"search": "277 pulls (94 of them drawing together atoms of the film that had lost a bond) and 25 bands met 264 sites and 28 converged saddles, in 19,844 force calls, of which the last 4,333 gained little or nothing.", "barrier_eV": {"r²SCAN": 2.54, "r²SCAN+rVV10": 2.54, "PBEsol": 2.42, "HSE06": 2.52, "DD-PBE0": 2.44}, "r²SCAN": {"lowest_site": {"film's_bonds_changed": {"broken": {"As–Se": 5}, "made": {"As–As": 1, "As–Se": 1}}, "neighbours_Å": "As 2.42, Se 2.46, Se 2.48, As 2.50, Se 2.50, Se 2.63", "guest's_Bader_charge_e": 0.41, "cell's_moment_μB": 2.0, "guest's_Hirshfeld_moment_μB": 0.74, "film's_strain_energy_eV": 2.91, "atoms_within_3.6_Å_of_the_guest_xyz": "As -0.77 2.23 0.54; Se -1.09 -1.01 1.95; Se 1.48 0.71 -1.86; As 1.94 -0.14 1.57; Se -2.03 -0.01 -1.46; Se 0.51 -2.41 -0.92"}, "highest_top": {"distance_from_the_lowest_site_Å": 6.8, "film's_bonds_changed_since_then": {"broken": {"As–As": 1, "Se–Se": 1}, "made": {"As–Se": 3}}, "neighbours_Å": "Se 2.38, Se 2.41, Se 2.48, Se 2.56, As 3.14", "guest's_Bader_charge_e": 0.42, "cell's_moment_μB": 2.0, "guest's_Hirshfeld_moment_μB": 1.27, "lowest_empty_level": {"over_the_film's_valence_edge_eV": 1.13, "share_on_the_guest": 0.5}, "film's_strain_energy_eV": 1.99, "atoms_within_3.6_Å_of_the_guest_xyz": "Se -0.29 2.05 -1.18; Se -2.09 -0.97 -0.71; Se 1.42 0.70 1.90; Se 0.31 -2.17 1.33; As -0.32 -0.62 3.06"}, "hops": [{"top_eV": 2.2, "neighbours_at_the_top_Å": "Se 2.39, As 2.46, As 2.47, Se 2.60, Se 2.68, Se 2.90", "next_site_eV": 1.69, "neighbours_there_Å": "As 2.37, Se 2.44, Se 2.45, As 2.50, Se 2.50, Se 2.54", "guest_moves_Å": 2.4, "film's_largest_move_Å": 1.6, "lesser_sites_passed": 3}, {"top_eV": 2.08, "neighbours_at_the_top_Å": "As 2.40, Se 2.41, Se 2.50, As 2.53, Se 2.59, Se 2.86, Se 3.16", "next_site_eV": 1.62, "neighbours_there_Å": "As 2.40, Se 2.42, Se 2.45, As 2.49, Se 2.55, Se 2.56", "guest_moves_Å": 1.2, "film's_largest_move_Å": 1.8, "lesser_sites_passed": 2}, {"top_eV": 2.49, "top_is": "the highest point of a pull or a band, as no saddle converged", "neighbours_at_the_top_Å": "Se 2.37, Se 2.56, As 2.56, As 2.67, Se 2.76, Se 3.05", "next_site_eV": 1.48, "neighbours_there_Å": "Se 2.43, As 2.44, Se 2.50, Se 2.54, Se 2.61, Se 2.63", "guest_moves_Å": 3.0, "film's_largest_move_Å": 1.8, "lesser_sites_passed": 2}, {"top_eV": 2.47, "neighbours_at_the_top_Å": "Se 2.36, Se 2.50, Se 2.51, Se 2.53, Se 2.55", "next_site_eV": 1.94, "neighbours_there_Å": "As 2.40, Se 2.47, Se 2.53, Se 2.54, Se 2.57, Se 2.67", "guest_moves_Å": 1.5, "film's_largest_move_Å": 2.0, "lesser_sites_passed": 2}, {"top_eV": 2.54, "neighbours_at_the_top_Å": "Se 2.38, Se 2.41, Se 2.48, Se 2.56, As 3.14", "next_site_eV": 1.78, "neighbours_there_Å": "As 2.44, Se 2.46, Se 2.53, As 2.54, Se 2.59, Se 2.61", "guest_moves_Å": 2.7, "film's_largest_move_Å": 1.7, "lesser_sites_passed": 4}, {"top_eV": 2.47, "neighbours_at_the_top_Å": "Se 2.42, Se 2.43, Se 2.50, As 2.50, Se 2.60, Se 2.87, As 3.06", "next_site_eV": 1.8, "neighbours_there_Å": "Se 2.41, As 2.46, Se 2.46, Se 2.49, Se 2.58, Se 2.74", "guest_moves_Å": 4.5, "film's_largest_move_Å": 1.7, "lesser_sites_passed": 7}], "film's_bonds_changed_at_the_end": {"broken": {"As–Se": 3, "As–As": 1, "Se–Se": 1}, "made": {"As–Se": 4}}, "lasting_change_in_the_film_eV": -1.03}}, "cell 2": {"search": "287 pulls (116 of them drawing together atoms of the film that had lost a bond) and 11 bands met 286 sites and 19 converged saddles, in 19,114 force calls, of which the last 4,416 gained little or nothing.", "barrier_eV": {"r²SCAN": 2.6, "r²SCAN+rVV10": 2.64, "PBEsol": 2.71, "HSE06": 2.96, "DD-PBE0": 2.73}, "r²SCAN": {"lowest_site": {"film's_bonds_changed": {"broken": {"As–Se": 2}, "made": {"As–Se": 1}}, "neighbours_Å": "As 2.33, As 2.37, Se 2.47, Se 2.48, Se 2.48, Se 2.77", "guest's_Bader_charge_e": 0.25, "cell's_moment_μB": 0, "highest_filled_level": {"over_the_film's_valence_edge_eV": 0.31, "share_on_the_guest": 0.18}, "film's_strain_energy_eV": 2.46, "atoms_within_3.6_Å_of_the_guest_xyz": "As 1.10 -1.42 1.48; As 1.77 1.55 0.19; Se -0.95 0.98 2.06; Se -2.04 -1.33 -0.44; Se 0.97 -1.13 -1.98; Se -1.35 2.20 -1.00"}, "highest_top": {"distance_from_the_lowest_site_Å": 9.3, "film's_bonds_changed_since_then": {"broken": {"As–Se": 9, "Se–Se": 1}, "made": {"As–As": 1, "As–Se": 10, "Se–Se": 1}}, "neighbours_Å": "As 2.32, As 2.33, Se 2.37, Se 2.51", "guest's_Bader_charge_e": 0.16, "cell's_moment_μB": 0, "lowest_empty_level": {"over_the_film's_valence_edge_eV": 0.79, "share_on_the_guest": 0.34}, "film's_strain_energy_eV": 2.57, "atoms_within_3.6_Å_of_the_guest_xyz": "As -2.32 0.14 0.00; As 0.10 -2.27 -0.50; Se 0.23 -0.37 2.33; Se 1.18 2.07 -0.80; As 3.24 0.96 0.16; Se 2.48 0.45 2.46"}, "hops": [{"top_eV": 2.15, "top_is": "the highest point of a pull or a band, as no saddle converged", "neighbours_at_the_top_Å": "As 2.39, As 2.44, As 2.50, Se 2.54, Se 2.54, Se 2.65, As 2.96", "next_site_eV": 1.11, "neighbours_there_Å": "As 2.46, As 2.48, Se 2.52, Se 2.53, Se 2.53, As 2.58, Se 2.69", "guest_moves_Å": 2.3, "film's_largest_move_Å": 1.5, "lesser_sites_passed": 2}, {"top_eV": 1.92, "top_is": "the highest point of a pull or a band, as no saddle converged", "neighbours_at_the_top_Å": "As 2.41, As 2.45, As 2.46, Se 2.50, Se 2.53, Se 2.61", "next_site_eV": 1.17, "neighbours_there_Å": "As 2.38, As 2.43, Se 2.45, Se 2.49, Se 2.53, Se 2.58", "guest_moves_Å": 0.4, "film's_largest_move_Å": 1.0}, {"top_eV": 2.13, "top_is": "the highest point of a pull or a band, as no saddle converged", "neighbours_at_the_top_Å": "As 2.38, Se 2.39, As 2.42, Se 2.51, Se 2.58, Se 2.59", "next_site_eV": 0.63, "neighbours_there_Å": "As 2.35, Se 2.40, As 2.46, Se 2.49, Se 2.57, Se 2.61", "guest_moves_Å": 1.5, "film's_largest_move_Å": 1.7, "lesser_sites_passed": 4}, {"top_eV": 2.07, "top_is": "the highest point of a pull or a band, as no saddle converged", "neighbours_at_the_top_Å": "As 2.36, Se 2.39, Se 2.49, Se 2.55, As 2.63, Se 2.90", "next_site_eV": 1.18, "neighbours_there_Å": "As 2.35, Se 2.47, As 2.49, Se 2.52, Se 2.57, Se 2.57", "guest_moves_Å": 2.1, "film's_largest_move_Å": 1.1, "lesser_sites_passed": 1}, {"top_eV": 2.53, "top_is": "the highest point of a pull or a band, as no saddle converged", "neighbours_at_the_top_Å": "As 2.39, As 2.42, Se 2.43, Se 2.43, Se 2.62", "next_site_eV": 0.94, "neighbours_there_Å": "As 2.27, As 2.30, Se 2.33, Se 2.44", "guest_moves_Å": 1.6, "film's_largest_move_Å": 1.7, "lesser_sites_passed": 2}, {"top_eV": 2.6, "neighbours_at_the_top_Å": "As 2.32, As 2.33, Se 2.37, Se 2.51", "next_site_eV": 1.95, "neighbours_there_Å": "As 2.34, Se 2.36, Se 2.49, Se 2.52, Se 2.57, As 2.88", "guest_moves_Å": 3.6, "film's_largest_move_Å": 2.6, "lesser_sites_passed": 6}], "film's_bonds_changed_at_the_end": {"broken": {"As–Se": 12, "Se–Se": 1}, "made": {"As–As": 1, "As–Se": 10, "Se–Se": 2}}, "lasting_change_in_the_film_eV": 1.24}}}, "doubts": ["Some of these results are doubtful; see the notes after them."], "notes_on_the_results": {"doubts": ["At the lowest site in cell 1, in PBEsol, much of the spin lies in the film, away from the guest.", "At the highest top in cell 1, the state in PBEsol has a moment of about 0 μB, but the structure was found with 2.", "At the lowest site in cell 1, the guest binds to or undoes a flaw of the cell's own (Se with 3 bonds), which may hold some of the charge, and may be rarer in a real film.", "At the lowest site in cell 2, the guest binds to or undoes a flaw of the cell's own (Se with 1 bonds), which may hold some of the charge, and may be rarer in a real film.", "In cell 2 the guest leaves the film damaged, so a lower way probably exists, which may be a collective one."]}, "run_times": ["further relaxations at one charge, in r²SCAN at the searches' cutoff, in our DFT code, 2 runs (106 atoms): 152 to 350 s each on one H100.", "a stretch of the search for hops, in r²SCAN at the searches' cutoff, in our DFT code, 6 runs (106 atoms): 452 to 2,881 s each on one H100.", "searches for saddles and their ends with a learned potential, and not DFT, 4 runs (106 atoms): 862 to 990 s each on one shared H100.", "bands that could complete a lower chain, in r²SCAN at the searches' cutoff, in our DFT code, 2 runs (106 atoms): 45 to 120 s each on one H100.", "single points in r²SCAN, with the search for lower states, in our DFT code, 8 runs (105 to 106 atoms): 144 to 3,939 s each on 8 vCPUs (AMD EPYC, AMD EPYC 9755, Intel Xeon 6975P-C).", "single points in r²SCAN, then r²SCAN+rVV10, then PBEsol, with the search for lower states, in our DFT code, 6 runs (106 atoms): 626 to 1,728 s each on 8 vCPUs (AMD EPYC, AMD EPYC 9755, Intel Xeon).", "single points in HSE06, then DD-PBE0, with the search for lower states, in our DFT code, 6 runs (106 atoms): 55 to 110 s each on one H100.", "relaxations of the film with the guest taken out, in r²SCAN at the searches' cutoff, in our DFT code, 2 runs (105 atoms): 567 to 597 s each on 4 vCPUs (AMD EPYC 9755)."]}